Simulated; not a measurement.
{"material": "amorphous SiO₂/largely crystalline HfO₂ with an oxide layer of 75% Tl and 25% Ti", "family": "dipole layers between amorphous silica and largely crystalline hafnia", "design": {"dopant": "Tl", "codopant": "Ti", "share": 25}, "added_cations_1e14_per_cm2": {"Ti": 1.81, "Tl": 5.44}, "method": "Learned potentials made this structure. NEP89 quenched the two films, and PET-MAD relaxed them, and then, with every mass set to 25 u, melted the middle of the stack at 5000 K, held it at 3200 K for 4.5 ps, cooled it to 1400 K in 9 ps and then to 100 K, and relaxed it. r²SCAN in our DFT code at 500 eV (PAW, Γ point, dipole correction) then relaxed it for up to 12 steps, towards 0.12 eV/Å. Atoms tagged 0 stayed where the potentials put them, and those tagged 2 moved as one body. The undoped stacks' and crystalline oxides' values were calculated beforehand in our DFT code, with the same PAW files. A threshold shift is the vacuum step of a blank, which is the same stack with a layer of HfO₂, less this stack's.", "check_against_measurements": {"summary": "This method missed its check against measured shifts twice. At first, against the stack with no layer, only three of La, Al, Y, Mg and Sc had the right sign, where four were asked. The blank was brought in after that, and Ti, Ta, Sr and three lanthanides were tried, the last with Y standing in for them in the melt. Differences between layers were then 0.32 V off (root mean square), where 0.25 was allowed and predicting no change gives 0.44. Against the blank, ten of the 11 shifts were too negative, and two of the three measured as positive weren't reproduced. The most negative shift was about twice the largest reported for it, and for the four new elements with negative measured shifts, differences were no better than predicting none. So the check supports a large change's direction, and not its size. Most measured doses are unknown, and two values are inferred from abstracts. The other elements, and the gap, thickness and energy, are unchecked.", "properties": {"threshold shift": {"bar": "missed, with differences between layers 0.32 V off, where 0.25 was allowed and predicting no change gives 0.44, and two of three measured positive shifts not reproduced", "least_change_taken_as_resolved": "0.75 V"}}}, "limits": "There is no silicon channel, gate metal or fixed charge, and the layer was put at the interface by hand. The potentials have no explicit long-range electrostatics. PET-MAD's energies favour large dipoles more than r²SCAN's do, so it probably exaggerates differences between layers. The slab's free faces can set its gap. The melt's height is fixed by an assumed volume for each oxide, which the added thickness mostly repeats.", "zero_of_the_shifts": "The blank only adds HfO₂ to HfO₂, which should shift nothing, yet its vacuum step lies 0.26 ± 0.05 V from that of the stack with no layer, for an unknown cause. So the zero of these shifts is unsure by about that much, and those from the blank were mostly more negative than the measured ones.", "cells": 125, "threshold_shift_V": {"mean": -0.962, "standard_error": 0.072}, "added_thickness_angstrom": {"mean": 2.646, "standard_error": 0.028}, "slab_gap_r2SCAN_plus_HSE06_opening_eV": {"mean": 3.764, "standard_error": 0.088}, "energy_per_cation_from_crystalline_oxide_eV": {"mean": -0.594, "standard_error": 0.032}, "single_cells_shifts_V": [-0.48, -1.59, -1.22, -1.28, -1.94, -0.47, -0.96, -1.53, -0.77, -1.54, -0.65, -0.95, -1.63, -2.79, -0.61, -0.59, -2.49, -3.28, -0.5, -0.73, -0.23, -0.66, -0.92, -0.51, -1.87, -1.51, -0.59, -0.41, -1.3, -1.54, -1.12, -0.21, -0.1, -0.93, -0.84, -0.42, -0.6, -1.54, -0.1, -0.68, -1.11, -0.66, -1.52, -2.15, -0.96, -0.58, -0.77, -0.83, -1.39, -0.4, -0.94, 0.01, -0.76, 0.86, -0.81, -0.81, 0.26, -3.16, -0.44, -0.24, -0.32, -1.23, -1.06, 0.86, -0.74, -1.94, -0.92, -1.74, -0.06, -0.02, 0.42, -0.14, -0.73, -1.0, -2.06, -1.47, -2.01, -2.46, -2.11, -0.87, -1.46, -0.59, -0.01, -2.26, -1.97, 1.05, -1.68, -0.34, -1.3, -0.15, -0.78, -1.6, -0.28, -0.91, -0.63, -2.33, -2.42, -2.49, -1.54, -0.52, -1.38, -0.24, -0.15, -1.12, -1.56, -0.79, -1.49, -1.42, -1.71, -0.91, -0.41, -0.2, -1.83, -1.58, 1.05, -0.68, 0.38, -0.73, -0.73, -0.76, -1.2, -1.14, -0.71, -0.12, -0.53], "report": "Means over 125 cells, each ± its standard error. Learned potentials melted, quenched and relaxed them, and r²SCAN relaxed their middles further.\nLeft out: 3 because an atom of the melt reached an outer face.\nThreshold shift from the blank: −0.96 ± 0.07 V. Single cells scatter by 0.80 V, with quartiles of −1.52, −0.83 and −0.48 V.\nThat is a dipole of −0.35 ± 0.03 D for each added cation, counted positive where the hafnia's side is positive.\nFrom the stack with no layer, the shift would be −0.69 ± 0.08 V. The check against measurements didn't settle which zero is better.\nFormal ionic charges on the same atoms, with no electronic screening, would give −3.67 ± 0.34 V from the blank.\nIn 4 of the cells, HSE06 at fixed atoms moves the shift by −0.06 ± 0.02 V. That isn't included.\nMeasured with Ti alone, in other stacks: about +0.25 V for 1 nm of its oxide (Maeng et al., Applied Physics Letters 96, 082905, 2010).\nNo measured shift was compared for Tl.\nTi: effective coordination number 4.3, with Ti–O bonds of 1.86 Å. Of its oxygens, 29% also bind Si and 64% Hf. Its depths have a standard deviation of 1.7 Å.\nTl: effective coordination number 3.5, with Tl–O bonds of 2.63 Å. Of its oxygens, 46% also bind Si and 60% Hf. Its depths have a standard deviation of 1.9 Å.\nAgainst the stack with no layer, Si–O–Si bridges change by +0.6 ± 0.2 a cell, and oxygens on just one Si by −1.1 ± 0.3. Against the blank, whose HfO₂ itself opens about two bridges, they change by +2.7 ± 0.2 and −5.2 ± 0.3.\nThickness added to the stack with no layer: +2.65 ± 0.03 Å. The melt was held 2.51 Å taller, by an assumed 34.5 Å³ for each added cation with its oxygen, so this thickness mostly repeats an input.\nGap of the whole slab: 3.76 ± 0.09 eV, against 5.09 in the blank. It is r²SCAN's mean of 2.99 eV, plus the 0.77 eV that HSE06 adds in 4 of the cells.\nIn r²SCAN the highest filled state lies 67% on O, 29% on Tl, with 13% in the two unmelted outer layers. In r²SCAN the lowest empty state lies 48% on Ti, 26% on O, 21% on Tl, with 4% in the two unmelted outer layers. A state's shares are as our DFT code divides it among the atoms, and another division would give other shares.\nEnergy to take in a cation from TiO₂ (space group 136, relaxed in r²SCAN in VASP) and Tl₂O (space group 166, at its PBEsol structure): −0.59 ± 0.03 eV. It includes what the fast quench leaves in the glass.\nr²SCAN's root mean square force on the melted atoms was 0.22 eV/Å before it relaxed them. The largest force left in a cell has a median of 0.10 eV/Å, and is at most 1.95.", "run_times": ["melt and quench of 2 cells with the learned potential PET-MAD, 64 runs (159 atoms): 1,997 to 5,311 s each on 4 vCPUs (AMD EPYC, Intel Xeon).", "r²SCAN relaxation in our DFT code, 125 runs (159 atoms): 112 to 1,273 s each on 16 vCPUs (AMD EPYC, Intel Xeon).", "HSE06 single point in our DFT code, 4 runs (159 atoms): 459 to 720 s each on 16 vCPUs (AMD EPYC)."]}